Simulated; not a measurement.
{"property": "core-level binding energies and their shifts (XPS)", "surface": "bare β-Si₃N₄(0001)", "species": "C4F8 (octafluorocyclobutane), after a reaction on the surface. It is split into C4F5 (bonded to the surface's N and Si) and 3 × F (bonded to the surface's Si). Within the adsorbate 3 C–F bonds opened.", "structure_from": "r²SCAN+rVV10 in our DFT code relaxed it, after a search with a learned potential. That search was for the whole adsorbate and met this product on the way, so other products may lie lower, and the barrier to it wasn't calculated. In that functional it lies at -7.65 eV from the clean slab and the free adsorbate.", "series": ["Core levels of the products of the adsorption of the fluorocarbons on bare β-Si₃N₄(0001), changing the carbon frame", "Core levels of the products of the adsorption of C4F8 on β-Si₃N₄(0001), changing how the surface is ended"], "slab": "The slab was cut from the bulk crystal, with five atomic planes. Its lowest layers are held at the bulk's places, and their cut bonds are capped with H. Its top was annealed with the learned potential PET-MAD-S 1.6, and r²SCAN+rVV10 then chose among several forms. Here its cell has 45 Si, 60 N, 18 H, 8 F and 4 C in all, on 1.50 nm², which makes 0.67 of the added species per nm². This is the cleaved face, whose threefold Si and twofold N atoms have states in the gap. The crystal's own narrow channels run straight through the slab, to its held back. The clean face is metastable, as a rearranged form of a slab of 123 atoms lies about 1.5 eV lower in r²SCAN+rVV10.", "definition": "A binding energy is the energy that takes one electron out of that atom's core shell, with the other electrons relaxed and the nuclei held, as in the main line of an X-ray photoelectron spectrum (XPS). It counts from the clean face's vacuum level, with the substrate's own lines held where they are on the clean face, as spectra are aligned in practice. A measured spectrum counts from the sample's Fermi level, and so lies several eV lower, so it's the distances between the lines here, the substrate's included, that compare with one. A shift is this line less the other, so that a positive one is a higher binding energy. Its initial-state part is the change in the depth of the shell's Kohn–Sham level without a hole, and its final-state part is the rest, which is negative where the hole is better screened. Satellites, multiplets and vibrations are left out.", "method": "Plane-wave PAW DFT in VASP 6.6.1, in r²SCAN, HSE06 and PBEsol, all on that one structure, with a cutoff of 450 eV, real-space projectors, Gaussian smearing of 0.05 eV, the Γ point, and the Coulomb kernel cut off across the vacuum. The PAW files are Si_GW, N_GW, H, F and C. Each energy is the difference of two self-consistent total energies, with and without the hole (ΔSCF). The hole is spherical and has no spin, and the rest of the core is frozen. The runs are spin-polarised, with the total moment held at 0 μB. The electron leaves the slab. Our own classical correction turns the thin slab, with a hole in every cell, into a thick solid with one hole. It treats the hole as a charge in a layered dielectric (after Komsa and Pasquarello, Phys. Rev. Lett. 110, 095505, 2013), whose permittivity is the slab's own answer to a field in r²SCAN. With a hole the bands' fillings are held, with few or no empty bands, so VASP's warnings of too few bands and of their order are expected. The energy is minimised until a step gains under 3 meV, or for at most 21 steps (twice, if those still gain over 30), in PBEsol from the ground state's orbitals, and then in each other functional from the last one's. That aims at the state which grows out of the ground state, though where the hole pulls an empty level down, electrons can drift into it. Charges are Bader's, from critic2, and count the hole's own. They're only a rough guide to a shift, since a hole makes its atom's basin swell, and the border between two atoms of one element moves easily. So a species' gain of Bader electrons overstates what the hole draws from the slab, most of all where its atom is bonded to the surface. A bond here is a distance within about 0.4 Å of the sum of two covalent radii.", "scale": "The calculation gives only differences, so each functional is made to match one measured line of each element, which no shift depends on: F 1s at 694.31 eV in HF gas (as given by Beach, 1985); C 1s at 290.84 eV in CH4 gas (as given by Wang and Chong, 2025); Si 2p3/2 at 107.1 eV in SiH4 gas (our estimate from the 107.3 eV that Ozaki et al., 2016 give for Si 2p, which we take for the doublet's centre); N 1s at 405.52 eV in NH3 gas (as given by Jana and Herbert, 2023).", "known_errors": "Our lab check was on OH, water and small molecules on oxides, half of them on TiO₂. r²SCAN missed 14 measured shifts between two lines of one element in one sample by 0.30 eV on average, or 11% of their mean size (HSE06 by 0.31 eV and PBEsol by 0.29 eV), and by 1.1 at most, and had the right sign in 14 of the 14 of 0.2 eV or more. It missed 4 distances between lines of unlike elements by 0.34 eV on average, or 0.16% (HSE06 by 0.26 eV and PBEsol by 0.53 eV), and by 0.5 at most. That met our own marks. It had no case like this one, with such a species on this sort of substrate, so these values' errors may be larger. On the molecules by which we chose the PAW files, r²SCAN's shifts differed on average from those of all-electron PySCF, whose whole core relaxes, by 0.03 eV for F (3%; 8 molecules; 0.01 eV in the final-state part alone), 0.05 eV for C (1%; 10 molecules; 0.03 eV in the final-state part alone), 0.18 eV for Si (7%; 6 molecules; 0.11 eV in the final-state part alone) and 0.04 eV for N (1%; 8 molecules; 0.02 eV in the final-state part alone). In tests on a few insulators and semiconductors, a line moved by 0.03 eV on average and 0.16 at most with the holes twice as far apart, at the same coverage (21 holes, in PBEsol); by 0.03 eV on average and 0.10 at most with a thicker slab (9 holes, in PBEsol); by 0.01 eV on average and 0.08 at most with a finer k-mesh (15 holes, in PBEsol); by 0.03 eV on average and 0.13 at most with a cutoff of 600 eV and exact projectors (9 holes, in r²SCAN). Between our thin slabs of one compound, the distance of the substrate's own lines from each other varies by up to about 0.4 eV (0.7 in SrTiO₃). No shift of a surface species from a free molecule was checked against measurements, and such a one also has the error of the face's vacuum level. The lines are for this coverage, and include the field of the species in the other cells. In three PBEsol tests outside metals, a quarter of the coverage moved a line by 0.14 to 0.37 eV, or 14 to 27% of the species' change to the vacuum level. A line also depends on its structure: bonds 0.02 Å shorter moved one molecule's Hf 4f by 0.22 eV.", "substrate": {"about": "Its own lines are of a hole on one atom near the clean slab's middle, which is only 3 Å under its outermost atoms, moved by their initial-state shifts to the mean of that element's atoms there.", "binding_energy_eV": {"Si 2p3/2": {"r²SCAN": 106.81, "HSE06": 106.81, "PBEsol": 106.73}, "N 1s": {"r²SCAN": 402.64, "HSE06": 402.66, "PBEsol": 402.81}}, "standard_deviation_of_those_atoms'_levels_in_r²SCAN_eV": {"Si": 0.15, "N": 0.25}, "electronic_permittivity_in_the_slab's_middle_in_r²SCAN": 4.5, "change_of_the_vacuum_level_from_the_clean_face's_in_r²SCAN_eV": -0.12}, "lines": [{"line": "F 1s", "atom": "F1", "which_is": "F, bonded to Si of the surface", "atoms_like_it_with_itself": 3, "bond_lengths_ang": {"surface Si": [1.58]}, "height_over_the_clean_face's_outermost_heavy_atom_ang": 1.1, "doubt": "Its energy was slow to settle, probably as electrons drifted into a level that the hole pulls down. So every functional's value may include some or all of that transfer, and a measured line may be split, or lie higher. ", "binding_energy_eV": {"r²SCAN": 691.4, "HSE06": 691.58, "PBEsol": 691.19}, "shifts": [{"from": "free C4F8's F bonded to C", "eV": {"r²SCAN": -3.32, "HSE06": -3.18, "PBEsol": -3.5}, "initial-state_part_in_r²SCAN_eV": -1.56, "final-state_part_in_r²SCAN_eV": -1.76}], "in_r²SCAN": {"bader_charge_without_and_with_the_hole_e": [-0.83, -0.03], "species'_gain_of_bader_electrons_with_the_hole": 0.18, "range_of_the_like_atoms'_initial-state_shifts_from_this_one_eV": [-0.28, 0.11], "correction_for_the_hole's_images_already_included_eV": 1.96}}, {"line": "C 1s", "atom": "C2", "which_is": "C in C4F5, bonded to F and 2 C, and to N of the surface", "atoms_like_it_with_itself": 1, "bond_lengths_ang": {"F": [1.36], "C": [1.54, 1.59], "surface N": [1.43]}, "height_over_the_clean_face's_outermost_heavy_atom_ang": 1.1, "binding_energy_eV": {"r²SCAN": 294.97, "HSE06": 295.25, "PBEsol": 294.79}, "shifts": [{"from": "free C4F8's C bonded to 2 F and 2 C", "eV": {"r²SCAN": -2.13, "HSE06": -2.09, "PBEsol": -2.19}, "initial-state_part_in_r²SCAN_eV": -0.39, "final-state_part_in_r²SCAN_eV": -1.74}], "in_r²SCAN": {"bader_charge_without_and_with_the_hole_e": [1.09, 0.07], "species'_gain_of_bader_electrons_with_the_hole": 0.71, "correction_for_the_hole's_images_already_included_eV": 2.09}}, {"line": "F 1s", "atom": "F3", "which_is": "F in C4F5, bonded to C, and to Si of the surface", "atoms_like_it_with_itself": 1, "bond_lengths_ang": {"C": [1.57], "surface Si": [1.76]}, "height_over_the_clean_face's_outermost_heavy_atom_ang": 1.1, "binding_energy_eV": {"r²SCAN": 693.54, "HSE06": 693.51, "PBEsol": 693.47}, "shifts": [{"from": "free C4F8's F bonded to C", "eV": {"r²SCAN": -1.18, "HSE06": -1.25, "PBEsol": -1.21}, "initial-state_part_in_r²SCAN_eV": 1.12, "final-state_part_in_r²SCAN_eV": -2.3}], "in_r²SCAN": {"bader_charge_without_and_with_the_hole_e": [-0.71, -0.03], "species'_gain_of_bader_electrons_with_the_hole": 0.19, "correction_for_the_hole's_images_already_included_eV": 2.07}}, {"line": "F 1s", "atom": "F4", "which_is": "F in C4F5, bonded to C", "atoms_like_it_with_itself": 1, "bond_lengths_ang": {"C": [1.36]}, "height_over_the_clean_face's_outermost_heavy_atom_ang": 1.0, "binding_energy_eV": {"r²SCAN": 692.28, "HSE06": 692.3, "PBEsol": 692.21}, "shifts": [{"from": "free C4F8's F bonded to C", "eV": {"r²SCAN": -2.44, "HSE06": -2.46, "PBEsol": -2.48}, "initial-state_part_in_r²SCAN_eV": -0.68, "final-state_part_in_r²SCAN_eV": -1.76}], "in_r²SCAN": {"bader_charge_without_and_with_the_hole_e": [-0.66, 0.03], "species'_gain_of_bader_electrons_with_the_hole": 0.29, "correction_for_the_hole's_images_already_included_eV": 2.07}}, {"line": "F 1s", "atom": "F5", "which_is": "F in C4F5, bonded to C", "atoms_like_it_with_itself": 3, "bond_lengths_ang": {"C": [1.29]}, "height_over_the_clean_face's_outermost_heavy_atom_ang": 2.8, "binding_energy_eV": {"r²SCAN": 694.0, "HSE06": 694.09, "PBEsol": 693.88}, "shifts": [{"from": "free C4F8's F bonded to C", "eV": {"r²SCAN": -0.72, "HSE06": -0.67, "PBEsol": -0.8}, "initial-state_part_in_r²SCAN_eV": 0.7, "final-state_part_in_r²SCAN_eV": -1.42}], "in_r²SCAN": {"bader_charge_without_and_with_the_hole_e": [-0.64, 0.07], "species'_gain_of_bader_electrons_with_the_hole": 0.24, "range_of_the_like_atoms'_initial-state_shifts_from_this_one_eV": [-0.1, 0.07], "correction_for_the_hole's_images_already_included_eV": 2.26}}, {"line": "C 1s", "atom": "C6", "which_is": "C in C4F5, bonded to 2 F and 2 C", "atoms_like_it_with_itself": 1, "bond_lengths_ang": {"F": [1.31, 1.57], "C": [1.45, 1.59]}, "height_over_the_clean_face's_outermost_heavy_atom_ang": 1.9, "doubt": "Its energy was slow to settle, probably as electrons drifted into a level that the hole pulls down. So every functional's value may include some or all of that transfer, and a measured line may be split, or lie higher. ", "binding_energy_eV": {"r²SCAN": 295.31, "HSE06": 295.87, "PBEsol": 295.16}, "shifts": [{"from": "free C4F8's C bonded to 2 F and 2 C", "eV": {"r²SCAN": -1.79, "HSE06": -1.47, "PBEsol": -1.81}, "initial-state_part_in_r²SCAN_eV": 0.54, "final-state_part_in_r²SCAN_eV": -2.33}], "in_r²SCAN": {"bader_charge_without_and_with_the_hole_e": [0.98, 0.09], "species'_gain_of_bader_electrons_with_the_hole": 0.54, "correction_for_the_hole's_images_already_included_eV": 2.04}}, {"line": "C 1s", "atom": "C7", "which_is": "C in C4F5, bonded to F and 2 C", "atoms_like_it_with_itself": 2, "bond_lengths_ang": {"F": [1.3], "C": [1.35, 1.45]}, "height_over_the_clean_face's_outermost_heavy_atom_ang": 2.9, "doubt": "Its energy was slow to settle, probably as electrons drifted into a level that the hole pulls down. So every functional's value may include some or all of that transfer, and a measured line may be split, or lie higher. ", "binding_energy_eV": {"r²SCAN": 293.82, "HSE06": 294.05, "PBEsol": 293.72}, "shifts": [{"from": "free C4F8's C bonded to 2 F and 2 C", "eV": {"r²SCAN": -3.28, "HSE06": -3.29, "PBEsol": -3.26}, "initial-state_part_in_r²SCAN_eV": -1.59, "final-state_part_in_r²SCAN_eV": -1.69}], "in_r²SCAN": {"bader_charge_without_and_with_the_hole_e": [0.64, -0.42], "species'_gain_of_bader_electrons_with_the_hole": 0.33, "range_of_the_like_atoms'_initial-state_shifts_from_this_one_eV": [0.0, 0.25], "correction_for_the_hole's_images_already_included_eV": 2.21}}, {"line": "Si 2p3/2", "atom": "Si8", "which_is": "surface Si bonded to 3 N, and to F of the species", "atoms_like_it_with_itself": 3, "bond_lengths_ang": {"N": [1.68, 1.74, 1.77], "species F": [1.57]}, "height_over_the_clean_face's_outermost_heavy_atom_ang": -0.2, "doubt": "In r²SCAN and HSE06 the moments change much with the hole, so that value may include a change of magnetic state.", "binding_energy_eV": {"HSE06": 107.29, "PBEsol": 106.56}, "shifts": [{"from": "the substrate's own line", "eV": {"r²SCAN": 0.08, "HSE06": 0.48, "PBEsol": -0.16}, "initial-state_part_in_r²SCAN_eV": 0.38, "final-state_part_in_r²SCAN_eV": -0.3}], "in_r²SCAN": {"bader_charge_without_and_with_the_hole_e": [3.13, 3.15], "range_of_the_like_atoms'_initial-state_shifts_from_this_one_eV": [-0.07, 0.11], "correction_for_the_hole's_images_already_included_eV": 1.8}}, {"line": "Si 2p3/2", "atom": "Si9", "which_is": "surface Si bonded to 3 N, and to F of the species", "atoms_like_it_with_itself": 1, "bond_lengths_ang": {"N": [1.72, 1.75, 1.75], "species F": [1.58]}, "height_over_the_clean_face's_outermost_heavy_atom_ang": -0.2, "binding_energy_eV": {"r²SCAN": 107.95, "HSE06": 108.05, "PBEsol": 107.72}, "shifts": [{"from": "the substrate's own line", "eV": {"r²SCAN": 1.14, "HSE06": 1.24, "PBEsol": 1.0}, "initial-state_part_in_r²SCAN_eV": 0.86, "final-state_part_in_r²SCAN_eV": 0.28}], "in_r²SCAN": {"bader_charge_without_and_with_the_hole_e": [3.12, 3.15], "correction_for_the_hole's_images_already_included_eV": 1.88}}, {"line": "N 1s", "atom": "N10", "which_is": "surface N bonded to 2 Si, and to C of the species", "atoms_like_it_with_itself": 1, "bond_lengths_ang": {"Si": [1.75, 1.79], "species C": [1.43]}, "height_over_the_clean_face's_outermost_heavy_atom_ang": -0.2, "binding_energy_eV": {"r²SCAN": 404.12, "HSE06": 404.22, "PBEsol": 404.15}, "shifts": [{"from": "the substrate's own line", "eV": {"r²SCAN": 1.48, "HSE06": 1.56, "PBEsol": 1.34}, "initial-state_part_in_r²SCAN_eV": 1.22, "final-state_part_in_r²SCAN_eV": 0.26}], "in_r²SCAN": {"bader_charge_without_and_with_the_hole_e": [-1.84, -1.49], "correction_for_the_hole's_images_already_included_eV": 1.93}}], "agreement_of_the_functionals": {"shifts_whose_sign_they_agree_on": 9, "shifts_whose_sign_they_disagree_on": 1, "their_mean_span": "0.21 eV, or 12% of the shifts' mean size"}, "clean_face's_top_atoms'_binding_energies_in_r²SCAN_eV": ["N bonded to 3 Si, 0.0 Å deep: 404.16", "Si bonded to 3 N, 0.5 Å deep: 107.24", "N bonded to 2 Si, 0.2 Å deep: 401.74", "Si bonded to 4 N, 1.6 Å deep: 106.64", "N bonded to 3 Si, 1.7 Å deep: 402.12", "N bonded to 3 Si, 1.7 Å deep: 402.98"], "structure": {"about": "In Å, with z along the outward normal. The atoms with lines are numbered, and the rest of the species and the slab's nearest atoms follow.", "cell_ang": [[13.158, 0.0, 0.0], [-6.579, 11.395, 0.0], [0.0, 0.0, 22.0]], "atoms": ["F1 0.00 0.00 0.00", "C2 1.25 2.37 -0.04", "F3 2.42 4.77 0.01", "F4 -0.11 2.34 -0.10", "F5 1.92 0.54 1.66", "C6 1.54 3.71 0.77", "C7 2.24 2.93 1.77", "Si8 3.17 -2.94 -1.32", "Si9 3.55 1.69 -1.34", "N10 1.83 1.97 -1.29", "C 1.86 1.76 1.23", "F 3.96 0.87 -0.05", "F 2.22 -2.88 -0.07", "F 2.82 3.30 2.89", "F 0.56 4.49 1.13", "Si -0.66 -0.49 -1.35", "N 4.16 -1.59 -1.43", "N 3.94 0.84 -2.78", "N 2.23 -2.94 -2.79", "N 4.25 3.28 -1.18", "Si 3.35 4.74 -1.48", "N 4.20 -4.36 -1.13", "Si 0.82 1.89 -2.76", "N -0.16 -2.09 -1.46", "N 4.21 6.10 -1.37", "N -2.45 2.28 -1.37", "N -2.41 -0.56 -1.13", "N -0.15 0.44 -2.74", "N 6.64 -5.74 -1.38", "N -0.19 3.26 -2.78", "Si 5.90 3.24 -1.60", "N 2.26 4.59 -2.81", "Si 3.36 -5.79 -1.58", "Si 3.51 1.65 -4.27", "Si 3.17 -2.93 -4.27", "N 1.78 1.82 -4.24", "Si 4.69 -0.75 -2.79", "Si 5.84 -4.38 -1.62", "Si 0.49 -2.83 -2.84"]}, "run_times": ["the ground state of a slab in VASP, in PBEsol and then r²SCAN and then HSE06, with its answer to a field (135 atoms): 2,830 s on 16 vCPUs (AMD EPYC).", "a core hole of a slab in VASP, in PBEsol and then r²SCAN and then HSE06, 10 runs (135 atoms): 2,247 to 4,217 s each on 16 vCPUs (AMD EPYC, Intel Xeon)."]}